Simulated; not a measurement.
{"formula": "BaSi(BO3)2", "space_group": "R-3", "property": "Bader charges", "method": {"name": "r²SCAN, with Bader's analysis of the density", "program": "our DFT code", "known_error": "In our tests on over 100 crystals, our DFT code's and VASP's mean charges of an element differed by 0.01 e in the median, and by about 0.3 e at most, in perchlorates, where our DFT code's match a calculation with all the electrons."}, "notes": ["A Bader charge is not an oxidation state: in a salt it's usually smaller, and in an alloy it also counts how the atoms share the space.", "Our own script averages the atoms' charges, and gives any maximum of the density on a bond between two like atoms of a non-metal or metalloid to those atoms.", "The remaining notes are on the crystal's structure and ground state.", "The gap in r²SCAN is typically 20 to 30% too narrow, by our tests."], "structure": {"cell": {"a": 4.76, "c": 16.853}, "sites": [["Ba", "3a", 0, 0, 0], ["Si", "3b", 0, 0, 0.5], ["B", "6c", 0, 0, 0.2232], ["O", "18f", 0.0097, 0.4391, 0.8953]], "relaxed_in": "r²SCAN", "starting_structure": "a calculated one from the Open Quantum Materials Database"}, "values": {"mean_charges_e": {"Ba": 1.67, "Si": 3.36, "B": 2.42, "O": -1.65}, "mean_basin_volumes_Å3": {"Ba": 23.4, "Si": 2.5, "B": 1.6, "O": 13.5}}, "ground_state": {"method": "r²SCAN", "program": "our DFT code", "energy_above_hull_meV_per_atom": 102, "magnetic_order": "none"}, "run_times": {"this_property": ["Our DFT code, r²SCAN single point with Bader charges (10 atoms, 432 k-points): 12 s on 4 vCPUs (AMD EPYC)."]}}